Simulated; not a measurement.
{"formula": "MnRuAl12", "space_group": "Amm2", "property": "relaxed structure and formation energy", "method": {"name": "r²SCAN", "program": "dft", "known_error": "On magnetic metals in our tests, it missed measured formation enthalpies by 0.08 eV per atom and volumes by 2% on average. Its competing phases and elements may have used one too. Put on one zero, their energies agreed within 0.13 meV per atom in nine of ten, but about one magnetic run in fifty ended in another state."}, "notes": ["A learned potential took the relaxation's first steps, and DFT finished it. No distortion of lower symmetry was looked for, except any that an order of spins or orbitals brings, so the crystal may be unstable against one.", "The hull is built from a list of measured and predicted phases of these elements, in the same method. Most of those were relaxed by a learned potential and then loosely by DFT, which in a few left the potential's cell as it was.", "In our tests the cohesive energies of 22 transition metals missed by 0.4 eV per atom on average, and a compound carries its elements' errors in proportion.", "The states at the Fermi level are averaged over about 0.1 eV.", "A label such as Al1 counts that element's sites, in the structure's order.", "The formation energy is relative to antiferromagnetic δ-Mn (lower in r²SCAN than its usual form), hcp Ru and fcc Al.", "Our list of phases has no other structure of this formula, so none was compared.", "r²SCAN can give a metal moments that are too large, or that the real one lacks, and can choose the wrong order."], "structure": {"cell": {"a": 8.844, "b": 7.482, "c": 6.467}, "sites": [["Mn", "2a", 0, 0, 0], ["Ru", "2b", 0.5, 0, 0.0763], ["Al", "4c", 0.1485, 0, 0.6827], ["Al", "4c", 0.3468, 0, 0.398], ["Al", "4d", 0, 0.1822, 0.3271], ["Al", "4e", 0.5, 0.1816, 0.7414], ["Al", "8f", 0.2461, 0.1771, 0.0366]], "relaxed_in": "r²SCAN", "before_relaxation": {"source": "a guess, made by putting other elements into another crystal's structure, and relaxing or resizing it with learned potentials", "space_group": "Amm2", "cell": {"a": 8.811, "b": 7.466, "c": 6.464}, "sites": [["Mn", "2a", 0, 0, 0], ["Ru", "2b", 0.5, 0, 0.0794], ["Al", "4c", 0.1484, 0, 0.685], ["Al", "4c", 0.3463, 0, 0.4005], ["Al", "4d", 0, 0.182, 0.3268], ["Al", "4e", 0.5, 0.1811, 0.7433], ["Al", "8f", 0.2452, 0.177, 0.0384]]}}, "values": {"formation_energy_eV_per_atom": -0.233, "energy_above_hull_meV_per_atom": 7, "cohesive_energy_eV_per_atom": 3.99, "band_gap_eV": 0.0, "states_at_fermi_level_per_eV_per_atom": 0.23, "unenhanced_sommerfeld_coefficient_mJ_per_K2_per_mol_of_atoms": 0.55, "density_g_per_cm3": 3.72, "volume_Å3_per_atom": 15.28, "magnetic_order": "antiferromagnetic", "kind_of_order_is_decided_in_this_method": true, "net_moment_μB_per_formula_unit": 0.0, "dimensions_of_bonding": 3, "is_polar": true, "nearest_neighbours_Å": {"Mn–Al": 2.44, "Ru–Al": 2.48}, "neighbours": {"Mn": "10 Al at 2.44 to 2.63 Å", "Ru": "10 Al at 2.48 to 2.62 Å", "Al1": "1 Mn at 2.44 Å and 10 Al at 2.54 to 2.98 Å", "Al2": "1 Ru at 2.48 Å and 10 Al at 2.54 to 2.94 Å", "Al3": "2 Mn at 2.52 and 2.63 Å and 9 Al at 2.73 to 2.98 Å", "Al4": "2 Ru at 2.56 and 2.61 Å and 9 Al at 2.72 to 2.95 Å", "Al5": "1 Mn at 2.56 Å, 1 Ru at 2.62 Å and 9 Al at 2.65 to 2.95 Å"}, "lowest_mixture_of_other_formulas": [{"formula": "RuAl6", "space_group": "Cmcm", "share_of_atoms": 0.5, "formation_energy_eV_per_atom": -0.346, "structure_is_from": "the Materials Project"}, {"formula": "Mn3Al10", "space_group": "P6_3/mmc", "share_of_atoms": 0.309, "formation_energy_eV_per_atom": -0.214, "structure_is_from": "the Materials Project"}, {"formula": "Al", "share_of_atoms": 0.191}], "energy_above_that_mixture_meV_per_atom": 7}, "notes_on_the_results": {"notes": ["The relaxed crystal is itself among the listed phases, one built by analogy with a form of MnFeAl₁₂."]}, "run_times": {"relaxation_and_ground_state": ["The learned potential PET-OMat, first guess at the structure, which DFT may not use (14 atoms): 8 s on 4 vCPUs (AMD EPYC).", "r²SCAN single point, 2 runs (14 atoms): 15 s (216 k-points, light settings) and 19 s (48 k-points, spin-polarised) on 4 vCPUs (AMD EPYC).", "r²SCAN single point, 9 runs: from 9 s (14 atoms, 192 k-points, spin-polarised, light settings) to 55 s (28 atoms, 224 k-points, spin-polarised) on 16 vCPUs (AMD EPYC), summing to 3.3 min.", "r²SCAN relaxation, 6 runs (spin-polarised): from 25 s (14 atoms, 144 k-points, 7 steps) to 2.7 min (28 atoms, 224 k-points, 4 steps) on 16 vCPUs (AMD EPYC), summing to 6.0 min.", "r²SCAN single point with band energies (28 atoms, 224 k-points, bands at 189 k-points, spin-polarised): 2.0 min on 16 vCPUs (AMD EPYC).", "Together these used 3.0 vCPU-hours."]}}